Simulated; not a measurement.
{"material": "amorphous SiO₂/largely crystalline HfO₂ with an oxide layer of 75% Ta and 25% Ca", "family": "dipole layers between amorphous silica and largely crystalline hafnia", "design": {"dopant": "Ca", "codopant": "Ta", "share": 75}, "added_cations_1e14_per_cm2": {"Ca": 1.81, "Ta": 5.44}, "method": "Learned potentials made this structure. NEP89 quenched the two films, and PET-MAD relaxed them, and then, with every mass set to 25 u, melted the middle of the stack at 5000 K, held it at 3200 K for 4.5 ps, cooled it to 1400 K in 9 ps and then to 100 K, and relaxed it. r²SCAN at 500 eV (PAW, Γ point, dipole correction) then relaxed it for up to 12 steps, towards 0.12 eV/Å. Atoms tagged 0 stayed where the potentials put them, and those tagged 2 moved as one body. The undoped stacks' and crystalline oxides' values were calculated beforehand in the DFT code, with the same PAW files. A threshold shift is the vacuum step of a blank, which is the same stack with a layer of HfO₂, less this stack's.", "check_against_measurements": "This method missed its check: for six elements, differences between mean shifts were 0.32 V off, where 0.25 was allowed and predicting no change gives 0.44. That supports a large change's direction, and not its size. The other quantities are unchecked. No measured shift was compared for Ca.", "limits": "There is no silicon channel, gate metal or fixed charge, and the layer was put at the interface by hand. The potentials have no explicit long-range electrostatics. PET-MAD's energies favour large dipoles more than r²SCAN's do, so it probably exaggerates differences between layers. The slab's free faces can set its gap. The melt's height is fixed by an assumed volume for each oxide, which the added thickness mostly repeats.", "note": "This is one small glass. Its step scatters from glass to glass by 0.6 to 1.2 V, depending on the layer, so only the mean of many is a prediction. A state's shares are as the DFT code divides it among the atoms, and another division would give other shares.", "zero_of_the_shifts": "The blank only adds HfO₂ to HfO₂, which should shift nothing, yet its vacuum step lies 0.26 ± 0.05 V from that of the stack with no layer, for an unknown cause. So the zero of these shifts is unsure by about that much, and those from the blank were mostly more negative than the measured ones.", "threshold_shift_of_all_cells_V": {"mean": -0.268, "standard_error": 0.07, "cells": 128, "mean_from_the_stack_with_no_layer": -0.003}, "r2SCAN": {"vacuum_step_hafnia_less_silica_eV": -1.652, "slab_gap_eV": 3.974, "highest_filled_state_shares": {"Si": 0.0, "O": 0.95, "Hf": 0.04, "Ta": 0.0, "Ca": 0.0}, "lowest_empty_state_shares": {"Si": 0.01, "O": 0.39, "Hf": 0.58, "Ta": 0.02, "Ca": 0.0}, "threshold_shift_V": -0.653, "largest_force_left_eV_per_angstrom": 0.113, "dopants": {"Ca": {"effective_coordination_number": 5.11, "oxygen_bond_angstrom": 2.384, "share_of_its_oxygens_on_Si": 0.55, "share_of_its_oxygens_on_Hf": 0.45}, "Ta": {"effective_coordination_number": 5.34, "oxygen_bond_angstrom": 1.97, "share_of_its_oxygens_on_Si": 0.4, "share_of_its_oxygens_on_Hf": 0.53}}, "Si_O_Si_bridges": 40, "oxygens_on_one_Si": 16, "O_O_bonds": 0}, "structure_from_the_learned_potentials": {"cell_angstrom": [10.5, 10.5, 30.0], "elements": "Si O Si Si Si O O Si O O Si O O O O O Si O Si O O O O Si O Si Si O O O O Si O O O Si Si Si O O O Si Si Si Si O Si O O O O O O Si O O Si O O O O O O O O O Si O O Si O O Hf Hf O O O O Hf O Hf O O O O O O O Hf O O O O Hf Hf O O O Hf Hf O O Hf Hf O O O Hf O O O O O O O Hf Hf O Hf O O O O O O O O Hf O Hf O Hf Hf O O Hf O Hf O Hf O Hf Hf O O Ta O Ca O O Ca O O Ta O Ta Ta Ta O O O O O O O O O Ta O", "tags": "0001010000011000011101010110001101000011101101101010110000110100111010112122212111221112112122221221222122112211222122111122111212112112212211111111111111111111111111111", "positions_angstrom": [[4.517, 4.554, 6.455], [3.075, 4.313, 7.148], [4.161, 9.939, 6.472], [7.581, 9.047, 12.848], [8.043, 7.101, 6.538], [3.938, 0.734, 10.58], [4.951, 3.144, 5.798], [3.866, 0.668, 8.953], [1.1, 3.578, 8.815], [8.564, 9.489, 8.903], [5.426, 1.963, 6.815], [9.899, 10.0, 11.309], [1.336, 1.53, 11.276], [9.339, 2.092, 8.543], [1.422, 2.11, 6.707], [8.844, 5.83, 5.941], [1.598, 0.598, 7.288], [5.142, 1.618, 13.758], [2.358, 1.953, 16.579], [7.712, 8.573, 11.287], [9.036, 8.365, 6.599], [9.8, 6.218, 14.092], [6.899, 2.22, 7.381], [6.799, 1.393, 13.742], [2.257, 0.732, 8.766], [4.961, 6.029, 11.358], [8.986, 8.988, 10.362], [7.51, 6.721, 8.035], [4.508, 1.939, 8.169], [8.569, 0.456, 6.646], [2.029, 9.517, 10.972], [0.611, 8.861, 11.332], [5.689, 4.797, 7.562], [6.472, 4.464, 17.879], [2.621, 10.382, 6.252], [6.006, 6.187, 8.334], [9.541, 4.578, 6.656], [8.461, 1.982, 7.162], [4.74, 7.336, 12.291], [5.676, 6.192, 9.914], [10.258, 7.911, 10.273], [9.264, 9.726, 7.436], [2.596, 4.642, 12.33], [2.544, 0.491, 11.438], [1.624, 3.633, 7.262], [10.173, 2.434, 13.259], [0.345, 2.697, 11.848], [5.227, 0.574, 6.0], [7.057, 2.918, 13.213], [0.638, 4.596, 6.397], [7.434, 1.221, 15.196], [5.017, 7.252, 7.613], [2.82, 7.906, 14.533], [3.956, 0.563, 14.209], [9.304, 4.631, 8.29], [4.519, 5.859, 5.464], [5.155, 7.275, 5.987], [0.322, 10.137, 7.481], [6.418, 7.601, 18.414], [3.358, 1.14, 15.599], [6.736, 7.377, 5.603], [2.027, 3.435, 16.032], [4.384, 8.617, 5.565], [4.37, 9.854, 8.111], [5.848, 4.926, 12.19], [9.728, 3.217, 10.738], [0.643, 0.06, 17.948], [8.979, 3.137, 6.14], [2.879, 0.468, 13.031], [10.008, 3.449, 9.175], [1.289, 4.015, 11.731], [8.919, 8.922, 13.749], [3.807, 2.942, 23.016], [2.116, 6.092, 20.463], [9.05, 1.531, 22.531], [3.809, 1.57, 24.49], [2.059, 4.06, 22.714], [3.316, 0.483, 20.376], [0.308, 2.945, 23.011], [0.571, 8.232, 20.871], [2.066, 9.414, 20.227], [8.374, 2.553, 18.486], [5.555, 1.531, 22.53], [3.804, 6.83, 24.461], [9.771, 9.903, 17.496], [9.285, 7.881, 18.851], [0.215, 4.202, 17.962], [2.062, 9.317, 22.702], [5.632, 5.525, 16.309], [0.84, 8.065, 12.699], [7.307, 4.39, 24.535], [9.268, 6.317, 16.78], [3.804, 4.388, 24.536], [0.31, 8.2, 22.982], [5.555, 5.538, 24.1], [9.056, 4.057, 22.719], [8.48, 10.49, 19.853], [3.813, 9.626, 24.52], [9.06, 0.275, 24.108], [7.68, 9.274, 18.394], [5.555, 4.058, 22.724], [0.309, 4.39, 24.529], [7.31, 8.196, 22.986], [2.12, 2.243, 20.122], [0.306, 6.83, 24.454], [5.553, 6.785, 22.508], [6.768, 7.962, 13.78], [9.216, 6.714, 20.468], [5.564, 9.314, 22.705], [2.059, 6.79, 22.504], [1.649, 9.259, 18.186], [3.492, 8.089, 20.703], [7.304, 1.572, 24.492], [0.311, 9.628, 24.52], [0.309, 1.571, 24.481], [5.45, 1.141, 20.364], [3.811, 8.197, 22.984], [7.304, 6.83, 24.463], [8.736, 4.617, 17.831], [4.043, 2.862, 20.774], [7.06, 0.478, 17.485], [2.467, 4.303, 19.453], [9.051, 6.786, 22.505], [7.314, 9.627, 24.526], [8.351, 5.206, 19.665], [2.772, 2.146, 18.135], [0.09, 8.297, 15.502], [2.059, 5.538, 24.093], [3.572, 3.487, 12.99], [7.304, 2.944, 23.017], [0.293, 2.699, 20.883], [4.66, 4.106, 19.094], [9.057, 5.538, 24.095], [0.342, 5.568, 20.825], [7.138, 2.367, 20.911], [5.562, 0.276, 24.109], [2.063, 1.534, 22.529], [0.19, 7.684, 17.428], [9.059, 9.315, 22.703], [2.062, 0.276, 24.106], [1.369, 6.175, 16.163], [8.944, 1.772, 20.293], [5.599, 7.65, 20.137], [5.816, 9.768, 19.791], [5.155, 7.436, 15.995], [5.293, 3.845, 13.679], [3.882, 4.946, 17.403], [8.914, 4.051, 14.127], [7.327, 5.81, 15.206], [3.463, 5.391, 11.183], [9.445, 0.014, 15.28], [1.608, 6.633, 18.591], [5.547, 2.226, 18.631], [8.442, 7.362, 15.09], [0.997, 1.011, 16.668], [1.093, 7.039, 14.24], [4.662, 7.769, 14.231], [1.862, 4.838, 17.376], [2.046, 5.592, 13.509], [0.769, 0.691, 19.445], [4.757, 9.687, 14.35], [7.42, 7.814, 20.922], [7.955, 8.625, 16.349], [4.699, 5.528, 14.434], [5.676, 3.45, 15.603], [7.105, 0.109, 12.814], [4.621, 5.808, 20.063], [6.972, 2.276, 17.052], [8.35, 3.384, 16.218]]}, "structure_after_r2SCAN": {"cell_angstrom": [10.5, 10.5, 30.0], "elements": "Si O Si Si Si O O Si O O Si O O O O O Si O Si O O O O Si O Si Si O O O O Si O O O Si Si Si O O O Si Si Si Si O Si O O O O O O Si O O Si O O O O O O O O O Si O O Si O O Hf Hf O O O O Hf O Hf O O O O O O O Hf O O O O Hf Hf O O O Hf Hf O O Hf Hf O O O Hf O O O O O O O Hf Hf O Hf O O O O O O O O Hf O Hf O Hf Hf O O Hf O Hf O Hf O Hf Hf O O Ta O Ca O O Ca O O Ta O Ta Ta Ta O O O O O O O O O Ta O", "tags": "0001010000011000011101010110001101000011101101101010110000110100111010112122212111221112112122221221222122112211222122111122111212112112212211111111111111111111111111111", "positions_angstrom": [[4.517, 4.554, 6.455], [3.075, 4.313, 7.148], [4.161, 9.939, 6.472], [7.93, 9.156, 12.868], [8.043, 7.101, 6.538], [4.064, 0.788, 10.556], [4.951, 3.144, 5.798], [3.866, 0.668, 8.953], [1.1, 3.578, 8.815], [8.564, 9.489, 8.903], [5.426, 1.963, 6.815], [10.128, 10.023, 11.221], [1.525, 1.542, 11.326], [9.339, 2.092, 8.543], [1.422, 2.11, 6.707], [8.844, 5.83, 5.941], [1.598, 0.598, 7.288], [5.513, 1.696, 13.711], [2.85, 2.167, 16.556], [7.982, 8.591, 11.336], [9.036, 8.365, 6.599], [10.175, 6.333, 14.128], [6.899, 2.22, 7.381], [7.181, 1.513, 13.712], [2.257, 0.732, 8.766], [5.116, 6.032, 11.376], [9.17, 9.013, 10.313], [7.51, 6.721, 8.035], [4.508, 1.939, 8.169], [8.569, 0.456, 6.646], [2.256, 9.552, 10.993], [0.827, 8.864, 11.234], [5.689, 4.797, 7.562], [7.006, 4.685, 17.852], [2.621, 10.382, 6.252], [6.006, 6.187, 8.334], [9.541, 4.578, 6.656], [8.461, 1.982, 7.162], [5.043, 7.354, 12.295], [5.735, 6.212, 9.905], [10.458, 7.966, 10.136], [9.264, 9.726, 7.436], [2.803, 4.624, 12.428], [2.745, 0.523, 11.493], [1.624, 3.633, 7.262], [10.321, 2.348, 13.281], [0.501, 2.677, 11.877], [5.227, 0.574, 6.0], [7.396, 3.046, 13.198], [0.638, 4.596, 6.397], [7.826, 1.358, 15.164], [5.017, 7.252, 7.613], [3.169, 8.064, 14.371], [4.317, 0.659, 14.184], [9.304, 4.631, 8.29], [4.519, 5.859, 5.464], [5.155, 7.275, 5.987], [0.322, 10.137, 7.481], [6.977, 7.803, 18.414], [3.787, 1.284, 15.575], [6.736, 7.377, 5.603], [2.563, 3.655, 16.005], [4.384, 8.617, 5.565], [4.37, 9.854, 8.111], [6.048, 4.905, 12.112], [9.884, 3.215, 10.766], [1.16, 0.279, 17.907], [8.979, 3.137, 6.14], [3.175, 0.544, 13.06], [10.008, 3.449, 9.175], [1.442, 4.006, 11.909], [9.29, 9.056, 13.74], [4.437, 3.192, 22.974], [2.728, 6.336, 20.426], [9.68, 1.781, 22.489], [4.439, 1.82, 24.449], [2.69, 4.31, 22.672], [3.92, 0.705, 20.329], [0.938, 3.195, 22.97], [1.204, 8.475, 20.826], [2.674, 9.642, 20.135], [8.921, 2.76, 18.446], [6.186, 1.781, 22.488], [4.435, 7.08, 24.42], [10.305, 10.097, 17.434], [9.895, 8.09, 18.828], [0.743, 4.401, 17.948], [2.692, 9.567, 22.66], [6.071, 5.634, 16.259], [1.072, 7.994, 12.553], [7.938, 4.64, 24.493], [9.762, 6.534, 16.778], [4.434, 4.638, 24.495], [0.941, 8.45, 22.941], [6.186, 5.788, 24.058], [9.686, 4.307, 22.678], [9.085, 10.727, 19.838], [4.443, 9.876, 24.479], [9.69, 0.525, 24.066], [8.258, 9.472, 18.426], [6.185, 4.308, 22.683], [0.94, 4.64, 24.487], [7.94, 8.446, 22.945], [2.708, 2.464, 20.084], [0.937, 7.08, 24.412], [6.183, 7.035, 22.466], [7.112, 8.109, 13.826], [9.825, 6.912, 20.432], [6.195, 9.564, 22.664], [2.69, 7.04, 22.462], [2.193, 9.493, 18.103], [4.091, 8.326, 20.642], [7.935, 1.822, 24.45], [0.942, 9.878, 24.479], [0.939, 1.821, 24.44], [6.057, 1.368, 20.334], [4.442, 8.447, 22.942], [7.935, 7.08, 24.421], [9.248, 4.812, 17.788], [4.647, 3.088, 20.746], [7.643, 0.674, 17.496], [3.025, 4.514, 19.44], [9.682, 7.036, 22.463], [7.944, 9.877, 24.484], [8.955, 5.407, 19.635], [3.311, 2.34, 18.097], [0.526, 8.465, 15.429], [2.689, 5.788, 24.051], [3.837, 3.513, 13.061], [7.935, 3.194, 22.976], [0.905, 2.933, 20.846], [5.234, 4.332, 19.093], [9.687, 5.788, 24.053], [0.958, 5.814, 20.819], [7.746, 2.605, 20.865], [6.192, 0.526, 24.068], [2.693, 1.784, 22.487], [0.744, 7.896, 17.371], [9.69, 9.565, 22.661], [2.693, 0.526, 24.065], [1.852, 6.384, 16.148], [9.553, 2.01, 20.248], [6.188, 7.872, 20.132], [6.421, 9.989, 19.79], [5.436, 7.509, 15.988], [5.598, 3.898, 13.662], [4.394, 5.101, 17.415], [9.26, 4.207, 14.069], [7.766, 5.979, 15.223], [3.607, 5.408, 11.259], [9.905, 0.246, 15.197], [2.182, 6.853, 18.547], [6.104, 2.432, 18.594], [8.877, 7.539, 15.127], [1.461, 1.277, 16.653], [1.461, 7.155, 14.19], [5.03, 7.868, 14.207], [2.379, 5.055, 17.365], [2.356, 5.609, 13.612], [1.324, 0.91, 19.404], [5.114, 9.788, 14.331], [8.045, 8.06, 20.871], [8.426, 8.813, 16.374], [5.098, 5.601, 14.41], [6.125, 3.554, 15.606], [7.482, 0.226, 12.787], [5.164, 6.034, 20.059], [7.492, 2.447, 17.023], [8.854, 3.551, 16.168]]}, "run_times": ["melt and quench of 2 cells with the learned potential PET-MAD, 64 runs (169 atoms): 2,121 to 4,996 s each on 4 vCPUs (AMD EPYC, Intel Xeon).", "r²SCAN relaxation, 128 runs (169 atoms): 104 to 1,045 s each on 16 vCPUs (AMD EPYC, Intel Xeon).", "HSE06 single point, 4 runs (169 atoms): 406 to 755 s each on 16 vCPUs (AMD EPYC)."]}